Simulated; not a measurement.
{"formula": "Er6Ni2Sn", "space_group": "Immm", "property": "Bader charges", "method": {"name": "r²SCAN, with Bader's analysis of the density", "program": "our DFT code", "known_error": "In our tests on ten compounds of lanthanides with 4f in the core, our DFT code's charge on the lanthanide was 0.03 to 0.08 e higher than VASP's, and no other element's differed by more."}, "notes": ["Sites are numbered by element in the order of the structure's list, and are given only where an element's atoms differ by 0.05 e or more.", "A Bader charge is not an oxidation state: in a salt it's usually smaller, and in an alloy it also counts how the atoms share the space.", "Our own script averages the atoms' charges, and gives any maximum of the density on a bond between two like atoms of a non-metal or metalloid to those atoms.", "Electrons between the atoms, as in an electride, count as an atom's unless the density has a maximum there.", "The values leave out spin–orbit coupling.", "The remaining notes are on the crystal's structure and ground state.", "Er is calculated as trivalent, with its 4f electrons held in the core, so their moment and levels are left out. Its PAW file is pslibrary's, regenerated with an added f projector that was set by agreement with VASP.", "The ground state's values with spin–orbit coupling are our DFT code's without it, plus the changes that VASP finds in r²SCAN, since our DFT code can't add it with our PAW files that hold 4f electrons in the core."], "structure": {"cell": {"a": 9.194, "b": 9.566, "c": 9.981}, "sites": [["Er", "8l", 0, 0.2932, 0.23], ["Er", "8m", 0.1913, 0, 0.1736], ["Er", "8n", 0.295, 0.3188, 0], ["Ni", "4g", 0, 0.1464, 0], ["Ni", "4i", 0, 0, 0.3744], ["Sn", "2b", 0, 0.5, 0.5], ["Sn", "2d", 0.5, 0, 0.5]], "relaxed_in": "r²SCAN", "starting_structure": "a calculated one from the Materials Project"}, "values": {"mean_charges_e": {"Er": 1.0, "Ni": -1.93, "Sn": -2.14}, "charges_of_unlike_sites_e": {"Er1": 0.78, "Er2": 1.09, "Er3": 1.14, "Ni1": -1.86, "Ni2": -2.01, "Sn1": -2.26, "Sn2": -2.02}, "mean_basin_volumes_Å3": {"Er": 21.6, "Ni": 24.5, "Sn": 40.8}}, "ground_state": {"method": "r²SCAN", "program": "our DFT code", "energy_above_hull_meV_per_atom": 32, "magnetic_order_without_4f_moments": "none"}, "run_times": {"this_property": ["Our DFT code, r²SCAN single point with Bader charges (18 atoms, 6×6×6 k-mesh): 35 s on 16 vCPUs (AMD EPYC)."]}}